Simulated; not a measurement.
{"material": "amorphous Si₈₂La₁₂Al₆ oxynitride with 48% N", "family": "silicate glasses and oxynitrides", "design": {"base": "Si", "second": "Al", "second_percent": 6, "third": "La", "third_percent": 12, "fourth": null, "fourth_percent": 0, "nitrogen": 48}, "nominal_atomic_percent": {"Al": 2.36, "La": 4.72, "N": 29.1, "O": 31.53, "Si": 32.28}, "method": "One cell of this glass, which learned potentials quenched from the melt and DFT then relaxed. One cell's values scatter about the glass's. Springs kept the hot anions from pairing. So fast a quench leaves more disorder than a real glass has, and the composition may really crystallise or unmix. VASP then calculated the cells in r²SCAN+rVV10 at one k-point, without spin. A cell counts as relaxed if no force is over 0.15 eV/Å. A learned potential proposes how the ions follow a strain or a field, and directions in which it slides are pinned. That can leave one cell's modulus a fifth too high. The moduli are Voigt's averages, an upper bound. Neighbours are counted within 1.32 times the cation's usual distance to its three nearest anions, and their means are over the cations. The mean bond length averages each kind of bond's median. The formation energy is from the elements' crystals and molecules, whose runs had their own cutoff and k-meshes, with no correction. The electrons' responses are plain r²SCAN's. The spectrum is of independent electrons on a finer mesh, with the empty bands raised by HSE06's shift. Tauc's line is fitted where α is 30,000 to 200,000 per cm, and no gap is given where it ends well below the cells' lowest transitions. The index is at 633 nm, from ε∞ in a finite field, with that spectrum's dispersion.", "check_against_measurements": {"summary": "Against measurements on dense films and bulk glasses of oxides and oxynitrides, this method's mean error, and its root-mean-square error in a change, were: density 1% low and 5% (45 cases); Young's modulus 18% low and 21% (29 cases); index 1% high and 3% (34 cases); dielectric constant κ 3% low and 37% (76 cases); Tauc gap 13% low and 23% (31 cases, and 1 with no value). Over amorphous materials of all sorts, they were 1% high and 2% for 50 bond lengths, and 1% high and 13% for 53 coordination numbers. No formation energy or thermal conductivity was compared.", "properties": {"density": {"bar": "met", "least_change_taken_as_resolved": "12%"}, "Young's modulus": {"bar": "missed, with an error in a change of 21% (23% among films), against a bar of 11% and 64% for predicting no change", "least_change_taken_as_resolved": "26%"}, "refractive index": {"bar": "missed, with an error in a change of 4.1% among films, against a bar of 3.5% and 19% for predicting no change", "least_change_taken_as_resolved": "7%"}, "dielectric constant κ": {"bar": "missed, with an error in a change of 37% (45% among films), against a bar of 15% and 90% for predicting no change", "least_change_taken_as_resolved": "45%"}, "Tauc gap": {"bar": "missed, with an error in a change of 23%, against a bar of 9% and 39% for predicting no change", "least_change_taken_as_resolved": "26%"}, "mean bond length": {"bar": "missed, with an error in a change of 2.7% among films, against a bar of 2% and 22% for predicting no change", "least_change_taken_as_resolved": "4%"}, "mean coordination number": {"bar": "missed, with an error in a change of 13% (15% among films), against a bar of 10% and 69% for predicting no change", "least_change_taken_as_resolved": "17%"}}}, "atoms_in_the_cell": {"Al": 2, "La": 5, "N": 29, "O": 31, "Si": 32}, "density_g_per_cm3": 3.37, "youngs_modulus_gpa": 135.966, "mean_coordination": 4.385, "mean_bond_length_angstrom": 1.878, "formation_energy_ev_per_atom": -2.104, "static_dielectric_constant": 8.871, "refractive_index": 1.838, "tauc_gap_ev": 5.083, "bulk_modulus_gpa": 86.31, "shear_modulus_gpa": 54.938, "electronic_dielectric_constant": 3.311, "hse06_gap_between_levels_at_gamma_ev": 4.559, "failures": [], "structure_from_the_learned_potential": {"cubic_cell_side_angstrom": 10.787, "positions_angstrom": {"Al": [[7.325, 8.64, 2.321], [9.31, 10.28, 7.411]], "La": [[6.096, 9.9, 6.604], [10.349, 3.402, 10.102], [2.298, 1.624, 3.34], [7.397, 5.829, 7.998], [2.149, 9.442, 6.072]], "N": [[9.053, 0.823, 1.141], [2.346, 10.69, 9.591], [1.83, 4.027, 2.932], [8.257, 10.33, 8.92], [10.521, 9.68, 10.419], [9.888, 5.252, 3.255], [7.286, 2.436, 2.381], [6.6, 1.604, 5.159], [1.274, 0.423, 1.524], [9.882, 5.239, 8.545], [10.091, 7.528, 4.465], [10.333, 3.03, 1.794], [4.329, 1.897, 9.27], [8.319, 7.06, 2.07], [2.537, 5.323, 7.375], [6.48, 0.906, 10.662], [0.314, 10.748, 7.631], [9.002, 1.419, 3.753], [0.7, 1.528, 5.279], [4.972, 3.189, 0.822], [8.903, 0.887, 6.336], [6.688, 1.611, 7.854], [1.877, 6.401, 4.498], [7.793, 9.311, 0.65], [5.801, 7.489, 2.498], [0.557, 7.301, 1.971], [4.792, 3.133, 6.636], [1.27, 6.758, 9.912], [5.819, 4.198, 9.037]], "O": [[5.033, 5.822, 6.726], [3.104, 6.762, 1.194], [10.722, 2.911, 7.602], [9.157, 7.649, 9.478], [3.739, 7.234, 8.692], [2.441, 8.972, 0.693], [3.919, 0.999, 4.933], [1.1, 7.492, 6.823], [9.944, 5.74, 0.351], [0.404, 4.785, 5.989], [7.542, 6.173, 4.401], [0.193, 1.232, 10.052], [4.136, 5.5, 2.965], [1.719, 8.993, 3.909], [2.277, 1.712, 7.553], [7.813, 9.074, 4.061], [3.274, 4.834, 9.9], [4.942, 2.911, 3.576], [4.248, 8.326, 6.204], [6.576, 4.832, 2.413], [6.788, 10.762, 2.582], [3.91, 0.6, 0.922], [6.169, 7.835, 7.823], [4.109, 10.597, 7.517], [5.288, 5.839, 0.414], [8.688, 8.879, 6.504], [3.303, 4.329, 5.083], [8.502, 2.374, 9.587], [10.256, 10.047, 4.787], [9.05, 5.679, 6.195], [8.394, 3.522, 6.749]], "Si": [[0.672, 10.626, 9.267], [3.291, 0.809, 8.478], [2.514, 10.563, 0.53], [7.555, 1.113, 9.293], [4.693, 7.321, 7.368], [4.834, 4.499, 10.402], [7.306, 1.239, 3.627], [2.782, 5.148, 3.77], [10.609, 0.32, 0.678], [1.436, 6.057, 6.177], [9.828, 6.439, 1.872], [7.724, 2.037, 6.522], [9.964, 0.85, 4.989], [4.925, 1.618, 0.07], [4.963, 2.212, 5.12], [0.907, 7.628, 3.685], [9.946, 4.379, 7.015], [0.756, 1.621, 6.976], [8.86, 9.187, 10.117], [1.767, 7.506, 0.715], [3.898, 4.616, 6.558], [5.89, 3.398, 2.287], [8.997, 2.156, 2.21], [4.605, 6.53, 1.757], [5.423, 2.766, 8.214], [2.639, 6.044, 8.979], [9.172, 6.087, 4.62], [7.021, 6.306, 2.847], [7.47, 0.129, 1.026], [9.156, 8.859, 4.928], [0.216, 4.108, 2.822], [10.332, 6.454, 9.638]]}}, "structure_relaxed_by_dft": {"cubic_cell_side_angstrom": 10.79, "positions_angstrom": {"Al": [[7.309, 8.654, 2.333], [9.32, 10.273, 7.414]], "La": [[6.141, 9.906, 6.623], [10.353, 3.405, 10.106], [2.288, 1.631, 3.329], [7.397, 5.826, 7.991], [2.166, 9.469, 6.07]], "N": [[9.064, 0.811, 1.164], [2.357, 10.694, 9.596], [1.832, 4.024, 2.92], [8.252, 10.328, 8.916], [10.52, 9.689, 10.419], [9.885, 5.254, 3.252], [7.276, 2.425, 2.372], [6.588, 1.599, 5.165], [1.29, 0.421, 1.517], [9.901, 5.243, 8.544], [10.101, 7.53, 4.472], [10.339, 3.03, 1.79], [4.339, 1.897, 9.277], [8.316, 7.072, 2.073], [2.52, 5.313, 7.38], [6.49, 0.901, 10.664], [0.318, 10.765, 7.638], [8.997, 1.453, 3.769], [0.697, 1.531, 5.282], [4.978, 3.194, 0.818], [8.887, 0.868, 6.338], [6.687, 1.604, 7.854], [1.879, 6.395, 4.492], [7.798, 9.311, 0.654], [5.8, 7.491, 2.502], [0.553, 7.303, 1.974], [4.792, 3.13, 6.637], [1.271, 6.766, 9.919], [5.821, 4.205, 9.034]], "O": [[5.014, 5.817, 6.721], [3.102, 6.758, 1.21], [10.732, 2.92, 7.6], [9.162, 7.656, 9.48], [3.737, 7.237, 8.685], [2.455, 8.971, 0.701], [3.888, 1.008, 4.923], [1.121, 7.509, 6.817], [9.937, 5.745, 0.349], [0.394, 4.794, 5.973], [7.548, 6.186, 4.41], [0.213, 1.241, 10.072], [4.144, 5.482, 2.965], [1.72, 9.002, 3.921], [2.285, 1.712, 7.557], [7.812, 9.088, 4.069], [3.273, 4.838, 9.906], [4.942, 2.9, 3.572], [4.262, 8.339, 6.201], [6.584, 4.833, 2.426], [6.782, 10.757, 2.581], [3.926, 0.596, 0.925], [6.179, 7.817, 7.827], [4.126, 10.609, 7.512], [5.292, 5.845, 0.417], [8.696, 8.873, 6.509], [3.297, 4.312, 5.08], [8.506, 2.378, 9.587], [10.252, 10.058, 4.782], [9.045, 5.676, 6.2], [8.397, 3.514, 6.743]], "Si": [[0.68, 10.635, 9.273], [3.305, 0.809, 8.485], [2.529, 10.562, 0.53], [7.562, 1.111, 9.29], [4.694, 7.32, 7.362], [4.837, 4.506, 10.403], [7.298, 1.239, 3.629], [2.784, 5.143, 3.766], [10.615, 0.316, 0.69], [1.436, 6.063, 6.173], [9.821, 6.446, 1.872], [7.721, 2.032, 6.522], [9.957, 0.858, 4.996], [4.94, 1.619, 0.071], [4.949, 2.212, 5.12], [0.912, 7.632, 3.69], [9.95, 4.385, 7.015], [0.765, 1.629, 6.976], [8.857, 9.193, 10.121], [1.768, 7.507, 0.723], [3.881, 4.604, 6.561], [5.89, 3.402, 2.284], [8.996, 2.163, 2.21], [4.605, 6.531, 1.767], [5.426, 2.768, 8.216], [2.632, 6.046, 8.98], [9.183, 6.086, 4.62], [7.021, 6.312, 2.855], [7.478, 0.126, 1.03], [9.162, 8.858, 4.928], [0.212, 4.112, 2.824], [10.336, 6.459, 9.639]]}}, "run_times": ["melt and quench on the learned potential PET-MAD-S 1.6 (with VASP's single points, to correct its pressure), 6 runs (99 to 102 atoms): 7,651 to 8,456 s each on 4 vCPUs (AMD EPYC).", "r²SCAN+rVV10 relaxation in VASP, 6 runs (99 to 102 atoms): 342 to 590 s each on 16 vCPUs (AMD EPYC, Intel Xeon).", "r²SCAN response to a field in VASP, 4 runs (99 to 102 atoms): 857 to 1,439 s each on 16 vCPUs (AMD EPYC, Intel Xeon).", "r²SCAN+rVV10 force constants in VASP, 4 runs (99 to 102 atoms): 414 to 796 s each on 16 vCPUs (AMD EPYC, Intel Xeon).", "r²SCAN+rVV10 elastic constants in VASP, 5 runs (99 atoms): 676 to 860 s each on 16 vCPUs (AMD EPYC, Intel Xeon).", "HSE06 levels in VASP, 4 runs (99 to 102 atoms): 95 to 200 s each on 16 vCPUs (AMD EPYC, Intel Xeon).", "r²SCAN optical spectrum in VASP, 4 runs (99 to 102 atoms): 467 to 1,081 s each on 16 vCPUs (AMD EPYC, Intel Xeon).", "r²SCAN+rVV10 elastic constants in VASP, with no result: 805 s on 16 vCPUs (Intel Xeon)."]}